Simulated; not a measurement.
{"formula": "Sr6YRh(BO3)6", "space_group": "R-3", "property": "lattice thermal conductivity", "of": {"temperature_K": 300}, "method": {"name": "the phonons' Boltzmann equation with three-phonon, four-phonon and isotope scattering, and wave-like tunnelling between branches, on forces from r²SCAN", "program": "The DFT code, phono3py 4.13 and FourPhonon 1.3, with our own scripts for the force constants", "known_error": "In our test of r²SCAN near 300 K on 44 crystals that are bonded in three dimensions, it lay typically 13% above single crystals' measured values and 50% above polycrystals', and one in ten was off by a factor of 2."}, "notes": ["The crystal is taken as perfectly ordered, and any mixing of its elements on one kind of site, as in a solid solution, would usually lower the conductivity, and greatly if their masses differ widely.", "The conductivity is a mean over directions, for the perfect lattice as it is at 0 K, whether or not that survives to this temperature.", "The force constants were fitted to the forces in 48 randomly displaced supercells, with Born charges found by perturbation theory with r²SCAN.", "The strongest bonds set the cubic forces' share, which says little of a loosely held atom.", "The carriers' medians are weighted by the heat that each mode carries, and that of the free path needn't be the product of the other two. These medians follow whichever modes still carry the heat, so more scattering can raise them.", "Branches are counted from the lowest at each wavevector.", "The phonons' mesh has 135 wavevectors, and a listed mode's share of the heat is that of all its equivalent wavevectors together. The modes nearest Γ also stand for the longer waves that the mesh misses, so their shares, and those of the lowest frequencies, depend on the mesh.", "Tunnelling between branches is in the conductivity, and is left out of the shares of the heat and of the medians.", "The grains' walls are taken to scatter every phonon. The values by axis within one grain have the bulk crystal's tunnelling.", "An element's sites are numbered in the order in which the structure lists them.", "Wavevectors q are in the reciprocal axes of the conventional cell.", "The remaining notes are on the crystal's structure and ground state.", "In our tests on compounds of Rh, Ir, Pd, Pt or Au with oxygen or a halogen, the gap in r²SCAN was typically 30 to 50% narrower than HSE06's, which may itself be too wide."], "structure": {"cell": {"a": 12.231, "c": 9.116}, "sites": [["Sr", "18f", 0.0427, 0.4708, 0.3034], ["Y", "3a", 0, 0, 0], ["Rh", "3b", 0, 0, 0.5], ["B", "18f", 0.0562, 0.1928, 0.2408], ["O", "18f", 0.0071, 0.2631, 0.1873], ["O", "18f", 0.0322, 0.8726, 0.1534], ["O", "18f", 0.0419, 0.1631, 0.3895]], "relaxed_in": "r²SCAN", "starting_structure": "a calculated one from the Materials Cloud three-dimensional crystals database, as copied in the data set Massive Atomic Diversity"}, "values": {"conductivity_W_per_m_K": 2.2, "conductivity_by_axis_W_per_m_K": {"a": 2.0, "b": 2.0, "c": 2.4}, "isotopically_pure_conductivity_W_per_m_K": 2.2, "conductivity_in_100_nm_grains_W_per_m_K": 1.8, "conductivity_by_axis_within_one_100_nm_grain_W_per_m_K": {"a": 1.7, "b": 1.7, "c": 1.9}, "frequency_below_which_heat_is_carried_in_100_nm_grains_cm-1": {"50%": 57, "90%": 159}, "percent_of_heat_by_the_lowest_three_branches_in_100_nm_grains": 76, "lattice_thermal_diffusivity_mm2_per_s": 0.96, "isochoric_heat_capacity_MJ_per_m3_K": 2.28, "heat_carriers": {"median_free_path_nm": 23, "median_speed_km_per_s": 3.0, "median_lifetime_ps": 6.1, "percent_of_heat_capacity_that_carries_half_the_heat": 0.54}, "frequency_below_which_heat_is_carried_cm-1": {"50%": 53, "90%": 140}, "percent_of_heat_by_frequency_cm-1": {"0 to 50": 46, "50 to 75": 34, "75 to 100": 4, "100 to 125": 4, "125 to 150": 3, "150 to 175": 2, "175 to 200": 1, "200 to 225": 1, "over 225": 5}, "percent_of_heat_by_branch": {"1": 30, "2": 30, "3": 22, "4": 1, "5": 1, "6": 0, "7 to 96": 16}, "modes_that_carry_the_most_heat": [{"branch": 3, "at": "q = (1/3, 0, 0)", "equivalent_wavevectors": 6, "frequency_cm-1": 56, "speed_km_per_s": 4.9, "lifetime_ps": 6.2, "percent_of_heat": 7.6}, {"branch": 1, "at": "q = (1/3, 0, 0)", "equivalent_wavevectors": 6, "frequency_cm-1": 31, "speed_km_per_s": 3.0, "lifetime_ps": 16, "percent_of_heat": 7.6}, {"branch": 3, "at": "q = (0, 0, 1/5)", "equivalent_wavevectors": 2, "frequency_cm-1": 48, "speed_km_per_s": 6.4, "lifetime_ps": 13, "percent_of_heat": 6.4}, {"branch": 2, "at": "q = (1/3, 0, 0)", "equivalent_wavevectors": 6, "frequency_cm-1": 35, "speed_km_per_s": 3.3, "lifetime_ps": 11, "percent_of_heat": 6.4}, {"branch": 2, "at": "q = (0, 1/3, 1/5)", "equivalent_wavevectors": 6, "frequency_cm-1": 41, "speed_km_per_s": 3.0, "lifetime_ps": 15, "percent_of_heat": 5.7}, {"branch": 1, "at": "q = (0, 1/3, 1/5)", "equivalent_wavevectors": 6, "frequency_cm-1": 39, "speed_km_per_s": 3.0, "lifetime_ps": 15, "percent_of_heat": 5.4}, {"branch": 2, "at": "q = (1/3, 0, 1/5)", "equivalent_wavevectors": 6, "frequency_cm-1": 41, "speed_km_per_s": 3.0, "lifetime_ps": 11, "percent_of_heat": 4.2}, {"branch": 3, "at": "q = (1/3, 0, 1/5)", "equivalent_wavevectors": 6, "frequency_cm-1": 71, "speed_km_per_s": 4.5, "lifetime_ps": 4.0, "percent_of_heat": 3.3}], "heat_capacity_weighted_anharmonic_linewidth_percent_of_frequency": 2.4, "cubic_forces_at_classical_thermal_displacements_percent_of_harmonic": 13, "four_phonon_percent_of_heat_carrying_phonons_scattering": 10, "tunnelling_percent_of_conductivity": 18}, "ground_state": {"method": "r²SCAN", "program": "dft", "energy_above_hull_meV_per_atom": 0, "magnetic_order": "none"}, "notes_on_the_results": {"notes": ["The conductivity would be 10% higher without four-phonon scattering, and unchanged in the relaxation-time approximation.", "Our own correction for the longest sound waves, which phono3py's mesh samples poorly, gives 18% of the conductivity.", "Tunnelling isn't calculated again for the mean values without four-phonon scattering, with one isotope of each element and in grains, but is held at 0.40 W/(m K).", "By the fitted force constants, the lowest optical mode at Γ is 97 cm⁻¹, moving the atoms mostly perpendicular to c, with 92% of its kinetic energy on Sr; and the lowest mode of the waves that double the cell, at q = (1/2, 0, 1/2), is 64 cm⁻¹, with 62% of its kinetic energy on Sr, 21% on O (12% on O3) and 13% on Rh.", "A separate calculation of its harmonic spectrum, by frozen waves, found no imaginary mode at its own wavevectors."]}, "run_times": {"this_property": ["Drawing of randomly displaced supercells: 3 s on 4 vCPUs (Intel Xeon).", "r²SCAN single point, 50 runs: from 11 s (96 atoms, 4 k-points) to 74 s (160 atoms, 2×2×2 k-mesh) on 16 vCPUs, summing to 18 min.", "r²SCAN single point, 2 runs (96 atoms, 2 k-points): 19 s each on 4 vCPUs (AMD EPYC).", "r²SCAN DFPT permittivity and Born charges with their ground state (32 atoms, 54 k-points, further k-points of its own for the field's response): 22 s on 16 vCPUs (AMD EPYC).", "phono3py and FourPhonon, phonon Boltzmann transport with three-phonon scattering and randomly sampled four-phonon processes, after a fit of force constants to given forces (32 atoms, 135 three-phonon q-points): 6.5 min on 16 vCPUs (AMD EPYC).", "Together these used 6.8 vCPU-hours."]}}